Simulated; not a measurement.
{"formula": "ZrNiPd", "space_group": "C2/m", "property": "orbital make-up of the electronic states", "method": {"name": "r²SCAN, with Löwdin's projections of the states", "program": "our DFT code", "known_error": "In our tests on 61 crystals, our DFT code and VASP agreed within 0.05 eV on a centre and 1 point on a share nine times in ten, but another choice of orbitals often changes a share by 10 to 60% of itself, and typically moves a centre by 0.1 eV, or by 0.3 for an early metal's d and 0.7 for a metal's p."}, "notes": ["Our DFT code projects the states on free atoms' orbitals, made orthogonal by Löwdin's method, and our own script averages over energy, so counts and shares are approximate.", "A shell's centre is the mean energy of the middle 80% of its filled states, over all its element's atoms, and its marks are the means around their 10% and 90% points. Its count includes its share of the bonds, so a formally empty shell has one too.", "Energies are from the Fermi level, and states are counted down to −12 eV, or −17 for Zr 4d. A shell may have gaps between its marks, so its centre is a mean and needn't be a level. Weight in a distant band can pull a mark far out, and the centre too.", "Densities of states are of both spins, and are converged to about 5%, except beside narrow peaks and in dips. Those at the Fermi level are averaged over about 0.1 eV, so beside a steep edge they take in its tail.", "The rest of the states lies in shells that aren't named, such as most elements' outer s, or in no orbital, as between the atoms. Most metals' empty p shells aren't projected on, so their neighbours' counts and shares take in part of that weight."], "values": {"filled_shells": {"Zr 4d": {"electrons_per_atom": 3.0, "centre_eV": -2.47, "lower_mark_eV": -4.5, "upper_mark_eV": -0.4}, "Ni 3d": {"electrons_per_atom": 8.8, "centre_eV": -1.62, "lower_mark_eV": -3.0, "upper_mark_eV": -0.7}, "Pd 4d": {"electrons_per_atom": 9.3, "centre_eV": -3.26, "lower_mark_eV": -4.5, "upper_mark_eV": -1.5}}, "states_at_the_fermi_level_per_eV_per_atom": 0.64, "mean_states_per_eV_per_atom_in_ranges_from_the_fermi_level": {"−1.5 to 0 eV": 1.49, "−0.3 to 0 eV": 0.71, "0 to 0.3 eV": 0.46, "0 to 1.5 eV": 0.45}, "shares_at_the_fermi_level_percent": {"Zr 4d": 41, "Ni 3d": 25, "Pd 4d": 8, "the rest": 26}, "states_at_the_fermi_level_per_eV_per_atom_of_its_element": {"Zr 4d": 0.79, "Ni 3d": 0.47, "Pd 4d": 0.15}}, "structure": {"cell": {"a": 9.066, "b": 3.332, "c": 6.75, "beta": 112.06}, "sites": [["Zr", "4i", 0.0025, 0, 0.2391], ["Ni", "4i", 0.3417, 0, 0.9463], ["Pd", "4i", 0.3278, 0, 0.3896]], "relaxed_in": "r²SCAN", "starting_structure": "a calculated one from the Alexandria database"}, "ground_state": {"method": "r²SCAN", "program": "our DFT code", "energy_above_hull_meV_per_atom": 77, "magnetic_order": "none"}, "notes_on_the_results": {"notes": ["Within 1.5 eV of the Fermi level the density of states, per eV and atom and averaged over about 0.1 eV, is highest (2.76) at −0.95 eV. Within 1.5 eV of the Fermi level it is lowest (0.28) at +1.10 eV."]}, "run_times": {"this_property": ["Our DFT code, r²SCAN single point with density of states (6 atoms, 726 k-points, 4,851-point k-mesh for the density of states): 28 s on 16 vCPUs (AMD EPYC)."]}}